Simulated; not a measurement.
{"material": "amorphous Sc₀.₆Ga₀.₄O₁.₅ on monolayer WSe₂", "family": "amorphous insulators on monolayer channels", "design": {"channel": "WSe2", "host": "Sc", "guest": "Ga", "share": 0.4, "nitrogen": 0}, "what": "one periodic stack of amorphous Sc₀.₆Ga₀.₄O₁.₅ and monolayer WSe₂, with two interfaces", "formula": "Ga21Sc31W12H8O82Se24", "method": "A stack is periodic, with one perfect trigonal prismatic sheet of 12 formula units between the two faces of a film of the insulator. The film was melted and quenched alone by the learned potential PET-MAD, with every mass set to 25 u, and four hydrogens on each face, which extra anions balance (two H₂O in an oxide). Restraints kept it within 21 Å, the anions apart, and each hydrogen on an anion near its face. That potential, with D3's dispersion, laid the sheet on the film and set the stack's height. Then r²SCAN+rVV10 relaxed its atoms for up to about eight steps at Γ, and r²SCAN at one other k-point lined up the sheet and the film's middle by the potentials at their atoms. The insulator's edges are medians over 6 cells of the glass alone, which PET-MAD quenched and r²SCAN relaxed. They are from PBE0 with 1/ε∞ of exact exchange, in one snapshot of PET-MAD's zero-point and 300 K vibrations. The sheet is cut from the 2H crystal, as r²SCAN+rVV10 relaxes that. Its edges are the free sheet's in HSE06, each moved as spin–orbit coupling moves r²SCAN's. The code is our DFT code, but for the crystal, the spin–orbit shifts and the glass's ε∞, which are VASP's.", "check_against_measurements": {"summary": "This method failed its check, against 20 barriers for holes by photoemission on MoS₂ and WS₂ of one or more layers. A change of insulator was 1.31 eV off (root mean square), where 0.5 was allowed and predicting no change gives 1.28. The values were 1.0 eV off, and the worst, one each of TiO₂ and ZnO, 2.5 eV. Three changes of channel on silica were 0.95 eV off, against 0.57. Six conduction edges by internal photoemission were from 0.4 eV too low to 1.4 eV too high. These figures are from before hydrogen was tethered to the anions in the melt. The channel's gap, which the barrier for electrons subtracts, is unchecked, as are the density, the permittivity and the bonds.", "properties": {}}, "caveats": ["The barriers rest on the dipoles of the film's faces, which the potential and the assumed amount of hydrogen set, and the standard errors leave that out. The potential feels no long-range field, and nothing keeps a film unpolarised. So a stack's barriers are for the film's middle, between faces whose own can differ by 2 eV. An insulator that is grown on a sheet may meet it quite differently, and its screening of the sheet's gap isn't included.", "A stack has a gap if r²SCAN gives it over 0.3 eV at its one k-point. The others are averaged in, and the mean is unsound if they are the majority.", "By our own rule, a cell is partly crystallised if its cations' strongest Bragg peak is over half a perfect crystal's. Glassy ones have 0.15 to 0.4 of it, and some lie between.", "The hybrid's gaps of these glasses can miss those of real films by about 2 eV either way. Silica's is 9.9 eV against a measured 8.9 (Afanas'ev and Stesmans, 2000).", "The quick quench leaves defects in some films, such as molecules of water, or silicon with under four anions."], "this_stack": {"electron_barrier_ev": 1.541, "hole_barrier_ev": 2.12, "r2scan_gap_at_one_k_point_ev": 2.264}, "mean_of_all_stacks": {"electron_barrier_ev": 1.123, "hole_barrier_ev": 2.538, "percent_with_a_gap": 100.0}, "partly_crystallised": false, "strongest_bragg_peak_of_the_cations": 0.374, "closest_pair_across_without_hydrogen": {"atoms": "Se–O", "angstrom": 2.97}, "hydrogens_on_no_anion": 0, "oxygens_with_two_or_more_hydrogens": 0, "quench_ps": 15.3, "structure_from_learned_potential": {"lattice_angstrom": [[11.424, 0.0, 0.0], [-5.712, 9.894, 0.0], [0.0, 0.0, 24.853]], "sites_fractional": [["W", 0.161, 0.6459, 0.0592], ["Se", 0.8275, 0.3122, 0.9924], ["Se", 0.8277, 0.3139, 0.1272], ["W", 0.327, 0.9787, 0.0596], ["Se", 0.9937, 0.6464, 0.9927], ["Se", 0.9919, 0.6441, 0.1247], ["W", 0.16, 0.1455, 0.0593], ["Se", 0.8274, 0.8144, 0.9929], ["Se", 0.8267, 0.8123, 0.1268], ["W", 0.3267, 0.4792, 0.0592], ["Se", 0.9938, 0.1462, 0.9928], ["Se", 0.9954, 0.1475, 0.1271], ["W", 0.4947, 0.8145, 0.0594], ["Se", 0.1599, 0.4789, 0.9923], ["Se", 0.1615, 0.4799, 0.1264], ["W", 0.4941, 0.3129, 0.0589], ["Se", 0.1606, 0.979, 0.9925], ["Se", 0.1603, 0.979, 0.1265], ["W", 0.661, 0.6465, 0.0595], ["Se", 0.3265, 0.3121, 0.9921], ["Se", 0.3273, 0.3124, 0.125], ["W", 0.8283, 0.9809, 0.0604], ["Se", 0.4941, 0.6464, 0.9931], ["Se", 0.4939, 0.6471, 0.1255], ["W", 0.6621, 0.1474, 0.0602], ["Se", 0.3277, 0.8129, 0.9926], ["Se", 0.3272, 0.8122, 0.1263], ["W", 0.8252, 0.4776, 0.0591], ["Se", 0.4943, 0.1451, 0.9928], ["Se", 0.4939, 0.1468, 0.126], ["W", 0.9933, 0.8133, 0.0595], ["Se", 0.6603, 0.48, 0.9921], ["Se", 0.6591, 0.4791, 0.1262], ["W", 0.9935, 0.3129, 0.0598], ["Se", 0.6631, 0.982, 0.9937], ["Se", 0.6605, 0.9798, 0.1271], ["O", 0.249, 0.9838, 0.7651], ["Ga", 0.3483, 0.3309, 0.2623], ["Sc", 0.2777, 0.6513, 0.6688], ["O", 0.6709, 0.4649, 0.4018], ["O", 0.2234, 0.3455, 0.3099], ["Sc", 0.5849, 0.5798, 0.4142], ["Sc", 0.0787, 0.7949, 0.6339], ["Sc", 0.4566, 0.6442, 0.5277], ["O", 0.9311, 0.1656, 0.6681], ["O", 0.1856, 0.1818, 0.537], ["O", 0.7197, 0.0037, 0.3793], ["Sc", 0.1028, 0.2891, 0.707], ["O", 0.3952, 0.1217, 0.3689], ["O", 0.182, 0.4684, 0.4012], ["O", 0.2493, 0.6543, 0.8064], ["Ga", 0.0557, 0.6981, 0.3116], ["O", 0.6339, 0.7887, 0.5534], ["O", 0.7101, 0.8731, 0.6971], ["Sc", 0.4055, 0.6065, 0.7869], ["O", 0.8614, 0.3239, 0.4008], ["O", 0.0906, 0.1183, 0.8467], ["O", 0.1239, 0.7114, 0.7039], ["O", 0.8438, 0.9996, 0.5895], ["Sc", 0.5659, 0.1767, 0.5332], ["O", 0.2047, 0.1539, 0.2471], ["O", 0.8823, 0.1215, 0.4705], ["O", 0.5516, 0.8061, 0.7782], ["O", 0.8915, 0.6698, 0.336], ["Ga", 0.6251, 0.4776, 0.7601], ["O", 0.4756, 0.2678, 0.4953], ["O", 0.0794, 0.7764, 0.5526], ["Ga", 0.7824, 0.6481, 0.6587], ["Sc", 0.4599, 0.1258, 0.7745], ["Ga", 0.8778, 0.9776, 0.6653], ["Sc", 0.1748, 0.4093, 0.584], ["O", 0.025, 0.5428, 0.3402], ["O", 0.5313, 0.3968, 0.6969], ["Ga", 0.2413, 0.2532, 0.8169], ["Sc", 0.6522, 0.9679, 0.5719], ["O", 0.2742, 0.8115, 0.6159], ["O", 0.6202, 0.1736, 0.446], ["O", 0.0488, 0.4542, 0.6293], ["O", 0.9684, 0.9828, 0.7347], ["Sc", 0.7841, 0.2684, 0.7733], ["Sc", 0.8683, 0.5274, 0.3953], ["O", 0.3896, 0.8427, 0.7085], ["Sc", 0.4397, 0.4852, 0.6505], ["O", 0.3953, 0.479, 0.2211], ["O", 0.264, 0.4641, 0.5079], ["O", 0.4937, 0.3269, 0.2858], ["Ga", 0.184, 0.5414, 0.4669], ["O", 0.7891, 0.645, 0.5396], ["O", 0.1778, 0.8721, 0.3338], ["Ga", 0.9541, 0.0782, 0.8008], ["O", 0.772, 0.6417, 0.7326], ["O", 0.7125, 0.7591, 0.3686], ["Ga", 0.4072, 0.9789, 0.6444], ["O", 0.3929, 0.3703, 0.4147], ["Ga", 0.2971, 0.9449, 0.3905], ["O", 0.7365, 0.1743, 0.8509], ["O", 0.5298, 0.84, 0.8928], ["O", 0.9688, 0.9333, 0.4053], ["Ga", 0.4916, 0.1738, 0.303], ["O", 0.961, 0.273, 0.2726], ["O", 0.1669, 0.0066, 0.652], ["O", 0.0059, 0.1792, 0.3642], ["O", 0.2593, 0.4219, 0.8182], ["Sc", 0.05, 0.1569, 0.2897], ["O", 0.7833, 0.3218, 0.6852], ["Sc", 0.9838, 0.1045, 0.5318], ["O", 0.7897, 0.9388, 0.8207], ["O", 0.5341, 0.7502, 0.4477], ["Sc", 0.0999, 0.461, 0.8008], ["Sc", 0.9722, 0.5134, 0.6972], ["Sc", 0.6218, 0.4632, 0.5527], ["O", 0.223, 0.3148, 0.6421], ["Sc", 0.0177, 0.3654, 0.3514], ["O", 0.9087, 0.6001, 0.6381], ["Ga", 0.8854, 0.8246, 0.3447], ["Ga", 0.0262, 0.8603, 0.4617], ["Sc", 0.9263, 0.592, 0.5247], ["O", 0.9832, 0.9503, 0.2911], ["O", 0.0143, 0.4892, 0.4868], ["O", 0.576, 0.9858, 0.6402], ["Ga", 0.8077, 0.8076, 0.5611], ["O", 0.5728, 0.5822, 0.7983], ["Sc", 0.2554, 0.8088, 0.7671], ["O", 0.8925, 0.8267, 0.6332], ["Sc", 0.1659, 0.9681, 0.264], ["O", 0.7633, 0.4012, 0.5147], ["O", 0.604, 0.3028, 0.5984], ["Sc", 0.857, 0.2919, 0.4902], ["O", 0.9918, 0.2819, 0.5528], ["O", 0.9486, 0.9156, 0.513], ["Sc", 0.5209, 0.2765, 0.4186], ["O", 0.4557, 0.1258, 0.6906], ["O", 0.4603, 0.6003, 0.3573], ["O", 0.6258, 0.073, 0.7577], ["O", 0.6326, 0.3225, 0.7783], ["O", 0.4199, 0.8805, 0.3907], ["O", 0.3764, 0.0332, 0.2549], ["O", 0.392, 0.2316, 0.8293], ["O", 0.9685, 0.2425, 0.7777], ["Sc", 0.8723, 0.2662, 0.6192], ["Sc", 0.7174, 0.7816, 0.7681], ["Ga", 0.5808, 0.9229, 0.7131], ["O", 0.6277, 0.5824, 0.6204], ["O", 0.3, 0.7155, 0.4941], ["Ga", 0.6059, 0.292, 0.6708], ["Sc", 0.2844, 0.177, 0.6021], ["Ga", 0.6995, 0.1558, 0.3838], ["O", 0.7353, 0.169, 0.5566], ["O", 0.3744, 0.0591, 0.578], ["O", 0.4245, 0.9613, 0.8252], ["O", 0.4965, 0.9567, 0.5204], ["Sc", 0.3481, 0.3421, 0.4973], ["O", 0.3494, 0.5922, 0.6034], ["Sc", 0.2741, 0.8704, 0.5362], ["Ga", 0.4556, 0.8544, 0.4596], ["Ga", 0.889, 0.0434, 0.4083], ["O", 0.414, 0.3767, 0.5778], ["Ga", 0.1529, 0.0379, 0.7242], ["O", 0.9488, 0.6766, 0.4484], ["O", 0.532, 0.5354, 0.4945], ["O", 0.2155, 0.9232, 0.4576], ["O", 0.402, 0.5909, 0.707], ["O", 0.0884, 0.7628, 0.2411], ["O", 0.9313, 0.4637, 0.7783], ["Sc", 0.6206, 0.9631, 0.833], ["O", 0.6515, 0.1865, 0.3182], ["Sc", 0.5642, 0.8034, 0.3691], ["Ga", 0.3111, 0.4379, 0.3702], ["O", 0.2154, 0.2172, 0.7424], ["O", 0.1373, 0.4788, 0.7217], ["H", 0.4139, 0.0609, 0.2191], ["H", 0.0327, 0.7059, 0.2119], ["H", 0.3428, 0.5181, 0.2335], ["H", 0.8671, 0.2422, 0.2648], ["H", 0.5659, 0.7925, 0.9116], ["H", 0.7628, 0.2157, 0.8857], ["H", 0.3796, 0.9465, 0.8594], ["H", 0.4666, 0.3082, 0.8462]]}, "structure_after_r2scan": {"lattice_angstrom": [[11.424, 0.0, 0.0], [-5.712, 9.894, 0.0], [0.0, 0.0, 24.853]], "sites_fractional": [["W", 0.1628, 0.6224, 0.0453], ["Se", 0.8301, 0.2902, 0.9791], ["Se", 0.8292, 0.2892, 0.1128], ["W", 0.3287, 0.955, 0.0453], ["Se", 0.9957, 0.6224, 0.9783], ["Se", 0.9958, 0.6226, 0.1123], ["W", 0.1622, 0.1225, 0.045], ["Se", 0.829, 0.7895, 0.978], ["Se", 0.8294, 0.7895, 0.1127], ["W", 0.3287, 0.4548, 0.0456], ["Se", 0.9957, 0.1227, 0.9779], ["Se", 0.9964, 0.1226, 0.113], ["W", 0.4959, 0.7893, 0.045], ["Se", 0.1624, 0.4555, 0.978], ["Se", 0.1632, 0.456, 0.1128], ["W", 0.4953, 0.2891, 0.0451], ["Se", 0.1625, 0.9558, 0.9778], ["Se", 0.1624, 0.9563, 0.1126], ["W", 0.6629, 0.6224, 0.0457], ["Se", 0.3285, 0.2889, 0.9777], ["Se", 0.3288, 0.2883, 0.1123], ["W", 0.8298, 0.9565, 0.0454], ["Se", 0.4957, 0.6208, 0.9791], ["Se", 0.4957, 0.6227, 0.1124], ["W", 0.6624, 0.1223, 0.0455], ["Se", 0.3289, 0.7887, 0.9777], ["Se", 0.3295, 0.7888, 0.1125], ["W", 0.8283, 0.456, 0.0456], ["Se", 0.4957, 0.1221, 0.9781], ["Se", 0.4953, 0.1224, 0.1124], ["W", 0.9958, 0.7896, 0.0453], ["Se", 0.6624, 0.456, 0.978], ["Se", 0.6613, 0.4552, 0.113], ["W", 0.9966, 0.2891, 0.0457], ["Se", 0.6632, 0.9567, 0.9781], ["Se", 0.6624, 0.9555, 0.1125], ["O", 0.2508, 0.9946, 0.7707], ["Ga", 0.339, 0.3298, 0.2602], ["Sc", 0.282, 0.6566, 0.6767], ["O", 0.6706, 0.4716, 0.4065], ["O", 0.2256, 0.35, 0.3122], ["Sc", 0.5847, 0.5872, 0.4187], ["Sc", 0.0802, 0.8033, 0.638], ["Sc", 0.458, 0.653, 0.5329], ["O", 0.935, 0.1751, 0.6723], ["O", 0.1882, 0.1909, 0.5417], ["O", 0.7207, 0.0122, 0.3821], ["Sc", 0.105, 0.2998, 0.7119], ["O", 0.3888, 0.1297, 0.3714], ["O", 0.1834, 0.4739, 0.4044], ["O", 0.2493, 0.6647, 0.8101], ["Ga", 0.0516, 0.7004, 0.3148], ["O", 0.6368, 0.7982, 0.5569], ["O", 0.7139, 0.8839, 0.6975], ["Sc", 0.4158, 0.6273, 0.8019], ["O", 0.8604, 0.3285, 0.4052], ["O", 0.0909, 0.126, 0.8509], ["O", 0.1218, 0.72, 0.7088], ["O", 0.847, 0.011, 0.5931], ["Sc", 0.5653, 0.185, 0.538], ["O", 0.1966, 0.1503, 0.2495], ["O", 0.8787, 0.126, 0.475], ["O", 0.556, 0.8183, 0.7747], ["O", 0.8906, 0.6753, 0.3409], ["Ga", 0.6279, 0.4871, 0.765], ["O", 0.4796, 0.28, 0.4996], ["O", 0.0799, 0.7848, 0.556], ["Ga", 0.7839, 0.6555, 0.6613], ["Sc", 0.461, 0.1339, 0.7794], ["Ga", 0.8828, 0.9882, 0.6683], ["Sc", 0.1763, 0.4185, 0.589], ["O", 0.0214, 0.5456, 0.3437], ["O", 0.5329, 0.4057, 0.7021], ["Ga", 0.2425, 0.2636, 0.822], ["Sc", 0.655, 0.9778, 0.575], ["O", 0.2729, 0.8215, 0.6201], ["O", 0.6167, 0.1789, 0.4502], ["O", 0.0485, 0.4603, 0.6342], ["O", 0.9683, 0.9897, 0.7394], ["Sc", 0.7848, 0.2741, 0.7786], ["Sc", 0.8677, 0.5327, 0.4004], ["O", 0.3889, 0.8548, 0.7124], ["Sc", 0.4403, 0.4961, 0.6572], ["O", 0.3558, 0.4512, 0.2095], ["O", 0.2649, 0.4736, 0.5123], ["O", 0.4878, 0.3312, 0.2827], ["Ga", 0.1856, 0.5491, 0.47], ["O", 0.7907, 0.6529, 0.5445], ["O", 0.177, 0.8736, 0.3372], ["Ga", 0.9536, 0.0852, 0.805], ["O", 0.7752, 0.6494, 0.7353], ["O", 0.7127, 0.7667, 0.3751], ["Ga", 0.4056, 0.9876, 0.6493], ["O", 0.3949, 0.3798, 0.4185], ["Ga", 0.2964, 0.9523, 0.3938], ["O", 0.7272, 0.1687, 0.8541], ["O", 0.5047, 0.7673, 0.8726], ["O", 0.9701, 0.9413, 0.4102], ["Ga", 0.4868, 0.1819, 0.3056], ["O", 0.9609, 0.275, 0.2773], ["O", 0.1699, 0.0164, 0.6572], ["O", 0.0096, 0.1865, 0.3698], ["O", 0.2614, 0.4328, 0.8243], ["Sc", 0.0489, 0.1601, 0.2949], ["O", 0.7834, 0.3285, 0.6902], ["Sc", 0.9865, 0.1138, 0.5356], ["O", 0.7878, 0.945, 0.824], ["O", 0.5333, 0.7588, 0.4522], ["Sc", 0.1029, 0.4715, 0.8054], ["Sc", 0.9721, 0.5216, 0.7023], ["Sc", 0.6218, 0.472, 0.5569], ["O", 0.2257, 0.3248, 0.6473], ["Sc", 0.0168, 0.3701, 0.3558], ["O", 0.9102, 0.6072, 0.6412], ["Ga", 0.8847, 0.8296, 0.3508], ["Ga", 0.0271, 0.8673, 0.4666], ["Sc", 0.928, 0.5996, 0.5294], ["O", 0.9817, 0.9539, 0.2966], ["O", 0.015, 0.4979, 0.4886], ["O", 0.5757, 0.9965, 0.6429], ["Ga", 0.8095, 0.816, 0.5652], ["O", 0.5812, 0.5963, 0.8032], ["Sc", 0.2522, 0.8175, 0.7707], ["O", 0.8958, 0.8358, 0.6367], ["Sc", 0.1618, 0.9685, 0.2685], ["O", 0.7651, 0.409, 0.5189], ["O", 0.6037, 0.3117, 0.6031], ["Sc", 0.8582, 0.3001, 0.4945], ["O", 0.9935, 0.2911, 0.5565], ["O", 0.9498, 0.9239, 0.5173], ["Sc", 0.5203, 0.2829, 0.4223], ["O", 0.4569, 0.1354, 0.6957], ["O", 0.4607, 0.6093, 0.3605], ["O", 0.6255, 0.0775, 0.762], ["O", 0.6334, 0.3297, 0.7833], ["O", 0.4212, 0.8904, 0.3948], ["O", 0.374, 0.0362, 0.2585], ["O", 0.3919, 0.2397, 0.8339], ["O", 0.9695, 0.2505, 0.7828], ["Sc", 0.8732, 0.2746, 0.6234], ["Sc", 0.7219, 0.7917, 0.7683], ["Ga", 0.5827, 0.9331, 0.7139], ["O", 0.6274, 0.5918, 0.6247], ["O", 0.2989, 0.7231, 0.4983], ["Ga", 0.6071, 0.3011, 0.6756], ["Sc", 0.2885, 0.1885, 0.6069], ["Ga", 0.6972, 0.162, 0.3882], ["O", 0.7363, 0.1784, 0.5607], ["O", 0.3755, 0.0691, 0.5821], ["O", 0.4247, 0.9662, 0.8309], ["O", 0.4972, 0.9635, 0.5251], ["Sc", 0.3484, 0.3505, 0.5015], ["O", 0.3512, 0.6008, 0.6092], ["Sc", 0.275, 0.8784, 0.5409], ["Ga", 0.4539, 0.8621, 0.464], ["Ga", 0.8882, 0.0497, 0.4126], ["O", 0.4145, 0.3872, 0.582], ["Ga", 0.1542, 0.0474, 0.7294], ["O", 0.9472, 0.6841, 0.4529], ["O", 0.5322, 0.5446, 0.499], ["O", 0.216, 0.9299, 0.4612], ["O", 0.4, 0.5968, 0.715], ["O", 0.0806, 0.7643, 0.2432], ["O", 0.9313, 0.4695, 0.7835], ["Sc", 0.6142, 0.9588, 0.8339], ["O", 0.6466, 0.1993, 0.3246], ["Sc", 0.5636, 0.8111, 0.3738], ["Ga", 0.3129, 0.4444, 0.3723], ["O", 0.2158, 0.2263, 0.7477], ["O", 0.1351, 0.4872, 0.7264], ["H", 0.4105, 0.0588, 0.2226], ["H", 0.0236, 0.7068, 0.2147], ["H", 0.3134, 0.4997, 0.2233], ["H", 0.8716, 0.2527, 0.2656], ["H", 0.5652, 0.7449, 0.8911], ["H", 0.7711, 0.2078, 0.8878], ["H", 0.3754, 0.9553, 0.8638], ["H", 0.4672, 0.3142, 0.8518]]}, "definitions": "The barrier for holes is the channel's valence edge less the insulator's, and that for electrons is the insulator's conduction edge less the channel's. By our own rule, the glass's valence edge passes over one filled level for every 20 anions, which in oxides usually puts it 0.2 to 0.7 eV under the highest, and with nitrogen can put it further. Its conduction edge passes over up to as many empty levels that are spread over fewer than ten atoms.", "run_times": ["r²SCAN and HSE06 on the channel in our DFT code, 2 runs (3 to 12 atoms): 24 to 45 s each on 16 vCPUs (AMD EPYC, Intel Xeon).", "melt, quench and vibrations of the glass with PET-MAD, 6 runs (115 atoms): 1,354 to 2,599 s each on 4 vCPUs (AMD EPYC, Intel Xeon).", "r²SCAN relaxation of the glass in our DFT code, 6 runs (115 atoms): 100 to 635 s each on 16 vCPUs (AMD EPYC, Intel Xeon).", "levels of the glass in our DFT code, once with HSE06 and twice with dielectric-dependent PBE0, 6 runs (115 atoms): 388 to 642 s each on 16 vCPUs (AMD EPYC).", "melt and quench of the film with PET-MAD, 16 runs (142 atoms): 1,538 to 1,865 s each on 4 vCPUs (AMD EPYC, Intel Xeon).", "relaxation of the sheet on the film with PET-MAD and D3, 16 runs (178 atoms): 248 to 851 s each on 4 vCPUs (AMD EPYC, Intel Xeon).", "r²SCAN+rVV10 relaxation of the stack in our DFT code, 16 runs (178 atoms): 82 to 169 s each on 16 vCPUs (AMD EPYC, Intel Xeon)."]}